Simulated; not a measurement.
{"series": "The antiphase boundary on (1 1 0) in zinc-blende GaAs, by biaxial strain", "what_changes": "the biaxial strain", "about": "These values are gathered from the members' own records, and the series may have further members that aren't given here. A pair of members is compared in the methods that have both. The methods disagree on it if two put it in opposite orders, each by more than any stated margin, and it's otherwise too close to tell if one is within that margin. Signs are counted likewise. A percentage is null where the mean size is within the margin. Agreement between methods doesn't show that they're right.", "quantities": [{"quantity": "the fault's energy, in mJ/m²", "methods_and_checks": [{"for": ["−2% of biaxial strain", "+2% of biaxial strain"], "about": "r²SCAN relaxed a member in the DFT code, with plane waves and PAW, and any other functional is a single point on that structure, scaled to its own volume but for HSE06 and TASK. The strain lies in the fault's plane, and the crystal is free along the normal. Boundaries of this sort haven't been checked against measurements. The effect of strain or of carriers hasn't been checked against measurements."}, {"for": ["none"], "about": "r²SCAN relaxed a member in the DFT code, with plane waves and PAW, and any other functional is a single point on that structure, scaled to its own volume but for HSE06 and TASK. Boundaries of this sort haven't been checked against measurements."}], "members": [{"member": "−2% of biaxial strain", "r2SCAN": 520.0, "HSE06": 528.0, "PBEsol": 447.0, "LDA": 458.0}, {"member": "none", "r2SCAN": 489.0, "HSE06": 498.0, "PBEsol": 421.0, "LDA": 432.0}, {"member": "+2% of biaxial strain", "r2SCAN": 455.0, "HSE06": 464.0, "PBEsol": 391.0, "LDA": 402.0}], "agreement": {"margin": 2.0, "all methods": {"on_each_member's_sign": {"agree": 3, "disagree": 0}, "on_each_pair's_order": {"agree": 3, "disagree": 0}}, "HSE06 against r2SCAN": {"on_each_member's_sign": {"agree": 3, "disagree": 0}, "on_each_pair's_order": {"agree": 3, "disagree": 0}, "mean_difference": 8.67, "mean_absolute_difference_as_percent_of_the_mean_size": 1.8, "mean_absolute_difference_in_changes_between_members_as_percent_of_their_mean_size": 1.5}, "PBEsol against r2SCAN": {"on_each_member's_sign": {"agree": 3, "disagree": 0}, "on_each_pair's_order": {"agree": 3, "disagree": 0}, "mean_difference": -68.3, "mean_absolute_difference_as_percent_of_the_mean_size": 14.0, "mean_absolute_difference_in_changes_between_members_as_percent_of_their_mean_size": 13.8}, "LDA against r2SCAN": {"on_each_member's_sign": {"agree": 3, "disagree": 0}, "on_each_pair's_order": {"agree": 3, "disagree": 0}, "mean_difference": -57.3, "mean_absolute_difference_as_percent_of_the_mean_size": 11.7, "mean_absolute_difference_in_changes_between_members_as_percent_of_their_mean_size": 13.8}}}, {"quantity": "the narrowing of the gap in the repeated cell, in eV", "methods_and_checks": [{"for": ["−2% of biaxial strain", "+2% of biaxial strain"], "about": "Repeating the fault confines an edge that it doesn't bind, which lessens a narrowing or makes it negative. A lone fault has no such part. r²SCAN relaxed a member in the DFT code, with plane waves and PAW, and any other functional is a single point on that structure, scaled to its own volume but for HSE06 and TASK. Against 12 measured falls of an exciton's energy at stacking faults, HSE06's narrowing had a median error of 23% (0.03 eV). It was within 15% for six of seven faults in 4H-SiC and 78% too large for the (4,1) fault, and 31 to 52% too small in GaN, ZnO and GaAs. Other boundaries' levels weren't checked. Cells half as long again moved five narrowings by 0.02 eV (14%) on average, and more than doubled 3C-SiC's, which is polar. The effect of strain or of carriers hasn't been checked against measurements."}, {"for": ["none"], "about": "Repeating the fault confines an edge that it doesn't bind, which lessens a narrowing or makes it negative. A lone fault has no such part. r²SCAN relaxed a member in the DFT code, with plane waves and PAW, and any other functional is a single point on that structure, scaled to its own volume but for HSE06 and TASK. Against 12 measured falls of an exciton's energy at stacking faults, HSE06's narrowing had a median error of 23% (0.03 eV). It was within 15% for six of seven faults in 4H-SiC and 78% too large for the (4,1) fault, and 31 to 52% too small in GaN, ZnO and GaAs. Other boundaries' levels weren't checked. Cells half as long again moved five narrowings by 0.02 eV (14%) on average, and more than doubled 3C-SiC's, which is polar."}], "members": [{"member": "−2% of biaxial strain", "HSE06": 0.321, "r2SCAN": 0.288, "TASK": 0.505}, {"member": "none", "HSE06": 0.347, "r2SCAN": 0.331, "TASK": 0.435}, {"member": "+2% of biaxial strain", "HSE06": 0.252, "r2SCAN": 0.232, "TASK": 0.309}], "agreement": {"margin": 0.01, "all methods": {"on_each_member's_sign": {"agree": 3, "disagree": 0}, "on_each_pair's_order": {"agree": 2, "disagree": 1}}, "r2SCAN against HSE06": {"on_each_member's_sign": {"agree": 3, "disagree": 0}, "on_each_pair's_order": {"agree": 3, "disagree": 0}, "mean_difference": -0.023, "mean_absolute_difference_as_percent_of_the_mean_size": 7.5, "mean_absolute_difference_in_changes_between_members_as_percent_of_their_mean_size": 17.9}, "TASK against HSE06": {"on_each_member's_sign": {"agree": 3, "disagree": 0}, "on_each_pair's_order": {"agree": 2, "disagree": 1}, "mean_difference": 0.11, "mean_absolute_difference_as_percent_of_the_mean_size": 35.8, "mean_absolute_difference_in_changes_between_members_as_percent_of_their_mean_size": 133.7}}}]}